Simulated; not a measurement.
{"formula": "Li2NpO3", "space_group": "Cmmm", "property": "magnetic ground state among collinear orders", "method": {"name": "r²SCAN+U (U = 1 eV on Np)", "program": "dft", "known_error": "Our tests don't give its error for the magnetic order of a compound of Np or Pu, and it can choose the wrong order, or give one to a crystal that really has none."}, "notes": ["The moments are spins alone, and a site's is that within a sphere whose radius is about 0.4 of its atom's shortest bond.", "The values with spin–orbit coupling rest on a further run, with no atom moved and the spins started along c. All the others leave it out. A small change in an actinide's spin doesn't show that the coupling matters little.", "The moments on neptunium are the spins alone, without the orbital moment, which opposes the spin and is usually as large or larger. The real moments on neptunium, and their order, may be quite different, or they may vanish."], "caution": "Some of these results are doubtful; see the notes after them.", "structure": {"cell": {"a": 4.468, "b": 9.597, "c": 3.527}, "sites": [["Li", "4i", 0, 0.1579, 0], ["Np", "2c", 0.5, 0, 0.5], ["O", "2d", 0, 0, 0.5], ["O", "4i", 0, 0.3546, 0]], "relaxed_in": "r²SCAN+U (U = 1 eV on Np)", "starting_structure": "a calculated one, made by putting other elements into a structure from the Materials Project or the Crystallography Open Database and relaxing it with the learned potential PET-OMat"}, "values": {"magnetic_order": "antiferromagnetic", "kind_of_order_is_decided_in_this_method": true, "net_moment_μB_per_formula_unit": 0.0, "site_moments_μB": {"Np": [2.6, -2.6]}, "with_spin_orbit": {"sizes_of_spin_moments_μB": {"Np": 2.47}}, "without_it_on_the_same_k_points": {"sizes_of_spin_moments_μB": {"Np": 2.6}}, "list_of_orders": [{"order": "the ground state's order (spins opposed in none of the Np–Np pairs at 3.53 Å, all at 4.47 Å and half at 5.29 Å)", "energy_meV_per_magnetic_atom": -4.4}, {"order": "spins opposed in half of the Np–Np pairs at 3.53 Å, all at 4.47 Å and half at 5.29 Å", "energy_meV_per_magnetic_atom": -3.7}, {"order": "spins opposed in all of the Np–Np pairs at 3.53 Å, all at 4.47 Å and half at 5.29 Å", "energy_meV_per_magnetic_atom": -2.8}, {"order": "spins opposed in none of the Np–Np pairs at 3.53 Å, none at 4.47 Å and all at 5.29 Å", "energy_meV_per_magnetic_atom": -0.2}, {"order": "parallel spins", "energy_meV_per_magnetic_atom": 0}]}, "ground_state": {"method": "r²SCAN+U", "program": "dft", "energy_above_hull_meV_per_atom": 27}, "notes_on_the_results": {"notes": ["By their coarse meshes of k-points, the list's energies can be several meV off.", "Spins are parallel out to 3.53 Å, and opposed in all of the Np–Np pairs at 4.47 Å and in half at 5.29 Å. The spins form alternating (110) layers, 4.1 Å apart. The pairs that O bridges at over 140° are Np–O–Np at 4.47 Å (180°), all opposed.", "This is the lowest state found from eight collinear starts. The list's distances and energies, per Np, are from rougher runs with fewer k-points, on the structure relaxed from parallel spins. With the full k-points, and relaxed only where that promised a gain, this state lies 4.5 meV per Np below parallel spins. Relaxing this order promised next to no gain, so its structure is the one to which the parallel start relaxed. In rougher runs, whose k-points may differ, another magnetic order lies only 1.7 meV per Np above the one that is given, and has a gap in r²SCAN+U that is about 0.4 eV wider. The list leaves out further states, from +0.7 up.", "The electrons with a U may settle in several states, and this is the lowest that a search found in this cell."]}}